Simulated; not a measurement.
{"formula": "LaAu9Zn3", "space_group": "C2/m", "property": "Mössbauer parameters", "of": {"nucleus": "197Au"}, "method": {"name": "r²SCAN", "program": "dft", "known_error": "Those of linear gold(I) were 11 to 38% too small, and those of square-planar gold(III) up to 1.9 mm/s off, most of all where the measured one is near zero."}, "notes": ["Spin–orbit coupling is left out, which can move the gradients at and beside Au. In our tests it moved some heavy elements' by next to nothing, and Bi's in Bi₂Se₃ by over half."], "structure": {"cell": {"a": 5.346, "b": 13.407, "c": 6.94, "beta": 108.33}, "sites": [["La", "2a", 0, 0, 0], ["Au", "2c", 0, 0, 0.5], ["Au", "8j", 0.0793, 0.3907, 0.215], ["Au", "8j", 0.1358, 0.178, 0.3315], ["Zn", "2d", 0, 0.5, 0.5], ["Zn", "4e", 0.25, 0.25, 0]], "relaxed_in": "r²SCAN", "starting_structure": "a calculated one from the Alexandria database"}, "values": {"sites": {"Au1": {"isomer_shift_mm_per_s": null, "quadrupole_splitting_mm_per_s": 1.69, "Vzz_1e21_V_per_m2": 15.9, "asymmetry": 0.1, "Vzz_axis": "at 56° to its shortest bond (to Zn)"}, "Au2": {"isomer_shift_mm_per_s": null, "quadrupole_splitting_mm_per_s": -1.1, "Vzz_1e21_V_per_m2": -10.3, "asymmetry": 0.21, "Vzz_axis": "at 32° to its shortest bond (to Zn)"}, "Au3": {"isomer_shift_mm_per_s": null, "quadrupole_splitting_mm_per_s": 1.32, "Vzz_1e21_V_per_m2": 11.5, "asymmetry": 0.72, "Vzz_axis": "towards a neighbouring Au"}}}, "ground_state": {"method": "r²SCAN", "program": "dft", "energy_above_hull_meV_per_atom": 0, "magnetic_order": "none"}, "notes_on_the_results": {"notes": ["The parameters are for atoms at rest. Velocities are for the γ ray of 77.3 keV. The splitting has the sign of eQVzz, for the ground level's tabulated quadrupole moment Q of +547 mb (Stone, IAEA, INDC(NDS)-0833, 2021). A site's number counts its element's sites in the structure's order.", "At Au1 the isomer shift comes out as +1.03 mm/s.", "At Au2 the isomer shift comes out as +1.83 mm/s.", "At Au3 the isomer shift comes out as +1.51 mm/s.", "By Löwdin's projections in the DFT code, Au1's d orbitals hold 9.75 electrons, and dxy + dx²−y² − (dxz + dyz)/2 − dz² is 0.00, with z along the axis of Vzz; Au2's d orbitals hold 9.74 electrons, and dxy + dx²−y² − (dxz + dyz)/2 − dz² is +0.01, with z along the axis of Vzz; Au3's d orbitals hold 9.77 electrons, and dxy + dx²−y² − (dxz + dyz)/2 − dz² is +0.02, with z along the axis of Vzz. These counts move charge from anions to cations, so they compare only between sites with like neighbours, and to about 0.03 electron. A positive imbalance makes Vzz more positive, but uneven p orbitals, which aren't counted, often outweigh it.", "The isomer shift is against a source in Pt, from the density at the nucleus by a straight line that is fitted to the measured shifts of 12 sites. It misses those by nearly a fifth of their range, so the shift isn't given as a value."]}, "run_times": {"this_property": ["r²SCAN single point with electric field gradients (13 atoms, 864 k-points): 1.7 min on 16 vCPUs (Intel Xeon).", "r²SCAN single point with electric field gradients on a coarser k-mesh as a check (13 atoms, 420 k-points): 1.7 min on 4 vCPUs (Intel Xeon).", "r²SCAN single point (13 atoms, 420 k-points): 39 s on 16 vCPUs (AMD EPYC).", "Together these used 44 vCPU-minutes."]}}